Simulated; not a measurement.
{"material": "amorphous As₂₆Se₇₄", "family": "infrared chalcogenide glasses", "design": {"base": "Se", "second": "As", "second_percent": 26, "third": null, "third_percent": 0, "fourth": null, "fourth_percent": 0}, "nominal_atomic_percent": {"As": 26.0, "Se": 74.0}, "method": "One cell of this glass, which learned potentials quenched from the melt and DFT then relaxed. One cell's values scatter about the glass's. The melts were cooled under a load, which was chosen to bring six trial glasses near their measured densities. So fast a quench leaves more disorder than a real glass has, and the composition may really crystallise or unmix. VASP then calculated the cells in r²SCAN+rVV10 at one k-point, without spin. A cell counts as relaxed if no force is over 0.15 eV/Å. A learned potential proposes how the ions follow a strain or a field, and directions in which it slides are pinned. That can leave one cell's modulus a fifth too high. The moduli are Voigt's averages, an upper bound. Neighbours are counted within 0.4 Å of the sum of their covalent radii but not across four-membered rings, and their means are over the atoms. The mean bond length averages each kind of bond's median. The formation energy is from the elements' crystals and molecules, whose runs had their own cutoff and k-meshes, with no correction. The electrons' responses are plain r²SCAN's. The spectrum is of independent electrons on a finer mesh, with the empty bands raised by HSE06's shift. Tauc's line is fitted where α is 100,000 to 400,000 per cm. The index is at 1550 nm, from that spectrum alone. The index leaves out the defects' absorption, below the Tauc gap or under 0.25 eV in r²SCAN. A nearly gapless cell's index can be a fifth from the others'.", "check_against_measurements": {"summary": "Against measurements on chalcogenide films and glasses, this method's mean error, and its root-mean-square error in a change, were: density 3% low and 4% (32 cases, and 1 with no value); Young's modulus 14% low and 20% (32 cases); index 7% high and 11% (18 cases); dielectric constant κ 4% high and 24% (8 cases, and 2 with no value); Tauc gap 22% low and 29% (27 cases). Over amorphous materials of all sorts, they were 1% high and 2% for 50 bond lengths, and 1% high and 13% for 53 coordination numbers. Between like materials the Tauc gap did no better than predicting no change. There were too few cases to judge dielectric constant κ. No formation energy or thermal conductivity was compared.", "properties": {"density": {"bar": "met", "least_change_taken_as_resolved": "10%"}, "Young's modulus": {"bar": "missed, with an error in a change of 20%, against a bar of 13% and 44% for predicting no change", "least_change_taken_as_resolved": "22%"}, "refractive index": {"bar": "missed, with an error in a change of 11%, against a bar of 3.5% and 22% for predicting no change", "least_change_taken_as_resolved": "13%"}, "mean bond length": {"bar": "missed, with an error in a change of 2.7% among films, against a bar of 2% and 22% for predicting no change", "least_change_taken_as_resolved": "4%"}, "mean coordination number": {"bar": "missed, with an error in a change of 13% (15% among films), against a bar of 10% and 69% for predicting no change", "least_change_taken_as_resolved": "17%"}}, "failed": {"Tauc gap, between like materials": "an error in a change of 29%, against a bar of 9% and 24% for predicting no change"}}, "atoms_in_the_cell": {"As": 26, "Se": 74}, "density_g_per_cm3": 4.386, "youngs_modulus_gpa": 14.701, "mean_coordination": 2.26, "mean_bond_length_angstrom": 2.406, "formation_energy_ev_per_atom": 0.013, "static_dielectric_constant": 9.634, "refractive_index": 2.794, "tauc_gap_ev": 1.518, "bulk_modulus_gpa": 13.087, "shear_modulus_gpa": 5.599, "electronic_dielectric_constant": 7.609, "hse06_gap_between_levels_at_gamma_ev": 1.443, "failures": [], "structure_from_the_learned_potential": {"cubic_cell_side_angstrom": 14.297, "positions_angstrom": {"As": [[3.486, 4.058, 6.294], [7.722, 9.985, 10.635], [12.848, 4.644, 11.304], [9.11, 10.01, 7.452], [12.674, 2.982, 7.109], [11.588, 7.79, 4.629], [5.624, 3.721, 11.005], [14.086, 5.323, 3.712], [8.108, 0.601, 7.808], [11.869, 13.884, 2.942], [10.251, 13.586, 7.81], [9.032, 5.747, 10.004], [1.517, 10.053, 12.611], [12.307, 9.279, 1.296], [8.804, 8.085, 2.051], [9.599, 11.92, 1.121], [3.113, 3.565, 13.169], [10.116, 11.76, 12.288], [3.413, 6.67, 3.874], [5.127, 0.089, 12.622], [2.282, 6.839, 8.319], [3.666, 11.504, 6.314], [13.32, 11.075, 6.257], [4.614, 0.523, 5.827], [6.127, 6.865, 10.784], [1.358, 13.239, 11.036]], "Se": [[4.939, 2.415, 7.313], [6.789, 0.665, 14.273], [0.611, 10.565, 4.479], [0.034, 11.931, 1.223], [0.267, 3.886, 8.361], [10.884, 10.701, 2.733], [2.521, 8.459, 6.567], [9.342, 4.521, 2.137], [3.292, 5.969, 1.508], [7.98, 0.547, 5.378], [2.398, 8.255, 11.249], [1.041, 12.578, 3.307], [12.032, 5.484, 5.066], [8.127, 6.49, 12.103], [3.556, 8.043, 0.534], [14.012, 1.508, 10.288], [3.424, 12.035, 10.756], [3.08, 1.137, 13.34], [3.527, 11.357, 13.011], [9.541, 13.993, 2.29], [7.176, 11.01, 8.512], [10.729, 7.468, 0.763], [13.373, 2.598, 1.372], [12.447, 8.859, 6.685], [11.157, 2.725, 9.027], [8.163, 9.089, 5.449], [0.561, 5.848, 6.98], [11.19, 13.779, 11.462], [12.548, 10.348, 13.509], [4.368, 10.094, 3.12], [6.079, 1.344, 10.822], [7.505, 9.3, 0.39], [0.101, 7.876, 10.923], [3.243, 3.962, 10.798], [7.366, 11.244, 1.694], [5.472, 4.125, 13.358], [1.829, 0.775, 9.569], [2.275, 1.576, 2.156], [0.136, 7.579, 3.446], [5.379, 8.051, 3.734], [7.675, 12.043, 11.859], [4.347, 5.595, 7.916], [4.443, 9.555, 7.512], [5.567, 9.126, 11.338], [1.347, 8.94, 0.433], [13.78, 6.396, 12.683], [5.363, 11.647, 4.596], [10.98, 4.541, 12.875], [4.63, 13.252, 7.682], [2.185, 0.355, 5.78], [14.266, 2.855, 12.226], [4.785, 4.732, 4.338], [7.896, 2.793, 2.61], [11.058, 7.026, 9.598], [9.353, 7.079, 5.477], [8.982, 2.833, 8.146], [9.642, 11.958, 6.142], [11.947, 2.027, 3.198], [9.542, 2.777, 12.255], [13.123, 4.904, 1.503], [11.316, 8.585, 11.368], [7.333, 2.797, 4.902], [11.257, 0.519, 5.999], [4.592, 1.852, 2.587], [13.968, 11.96, 9.857], [7.618, 6.066, 1.531], [1.58, 2.108, 4.351], [12.915, 13.767, 0.764], [10.837, 10.65, 10.248], [10.437, 0.849, 13.242], [7.438, 7.047, 8.746], [0.705, 10.845, 8.049], [5.634, 14.167, 1.844], [13.418, 0.7, 6.937]]}}, "structure_relaxed_by_dft": {"cubic_cell_side_angstrom": 14.342, "positions_angstrom": {"As": [[3.419, 3.844, 6.412], [7.964, 10.082, 10.794], [12.94, 4.622, 11.426], [8.74, 10.196, 7.533], [12.817, 3.042, 6.92], [11.084, 8.01, 5.052], [5.606, 3.946, 11.122], [13.579, 5.797, 3.511], [8.242, 0.796, 7.609], [12.15, 14.015, 2.704], [10.277, 13.605, 7.7], [8.783, 5.736, 10.031], [1.482, 10.095, 12.72], [12.415, 9.176, 1.406], [8.926, 7.984, 2.367], [9.78, 11.777, 1.109], [3.151, 3.48, 13.321], [10.81, 11.746, 11.812], [3.235, 6.585, 3.915], [5.328, 0.128, 12.461], [2.301, 6.714, 8.305], [3.654, 11.456, 6.526], [13.348, 11.167, 6.472], [4.632, 0.39, 5.751], [6.117, 7.159, 11.261], [1.446, 13.425, 10.998]], "Se": [[5.109, 2.306, 7.214], [6.914, 0.649, 14.224], [0.635, 10.733, 4.667], [0.257, 12.076, 1.229], [0.274, 3.955, 8.256], [11.126, 10.655, 2.817], [2.707, 8.427, 6.695], [9.38, 4.394, 2.033], [3.061, 5.924, 1.517], [7.887, 0.435, 5.234], [2.371, 8.3, 11.365], [1.2, 12.611, 3.363], [11.695, 5.702, 5.101], [8.239, 6.469, 12.253], [3.598, 7.948, 0.561], [14.076, 1.663, 10.159], [3.414, 12.085, 10.729], [3.24, 1.034, 13.256], [3.392, 11.557, 13.036], [9.808, 13.99, 2.076], [7.08, 11.335, 8.91], [10.804, 7.495, 0.868], [13.69, 2.948, 1.686], [12.484, 8.916, 6.919], [11.143, 3.012, 8.702], [7.64, 9.091, 5.707], [0.839, 5.742, 6.684], [11.77, 13.933, 11.365], [12.137, 10.656, 13.338], [4.363, 10.03, 3.22], [6.194, 1.595, 10.777], [7.558, 9.208, 0.809], [0.095, 7.881, 10.967], [3.202, 4.074, 10.974], [7.568, 11.257, 1.947], [5.468, 4.144, 13.509], [1.809, 0.866, 9.411], [2.275, 1.082, 2.036], [13.712, 8.15, 3.36], [5.235, 7.889, 3.735], [8.451, 11.978, 12.282], [4.346, 5.362, 8.007], [4.462, 9.597, 7.853], [5.89, 9.492, 11.864], [1.506, 9.078, 0.57], [13.757, 6.467, 12.774], [5.347, 11.527, 4.764], [11.013, 4.378, 12.91], [4.537, 13.337, 7.754], [2.198, 0.337, 5.736], [14.298, 2.771, 12.271], [4.524, 4.621, 4.356], [7.875, 2.672, 2.361], [10.988, 6.723, 9.537], [8.993, 7.196, 6.083], [9.171, 3.034, 7.435], [9.373, 12.029, 6.101], [12.014, 2.072, 3.138], [9.692, 2.596, 12.109], [12.654, 5.038, 1.397], [11.336, 8.446, 11.039], [7.149, 2.628, 4.622], [11.484, 0.265, 5.897], [4.573, 1.534, 2.593], [14.05, 12.058, 10.0], [7.687, 6.058, 1.666], [1.503, 1.892, 4.102], [13.44, 14.07, 0.664], [11.06, 10.515, 9.758], [10.672, 0.72, 13.138], [7.211, 7.326, 9.084], [0.631, 10.753, 8.256], [5.774, 14.058, 1.713], [13.491, 0.719, 7.004]]}}, "run_times": ["melt and quench on a learned NEP in LAMMPS, and an anneal on PET-MAD-S 1.6, 6 runs (100 atoms): 706 to 1,619 s each on 4 vCPUs (AMD EPYC, Intel Xeon).", "r²SCAN+rVV10 relaxation in VASP, 6 runs (100 atoms): 353 to 1,552 s each on 16 vCPUs (AMD EPYC, Intel Xeon).", "r²SCAN response to a field in VASP, with no result: 131 s on 16 vCPUs (AMD EPYC).", "r²SCAN+rVV10 elastic constants in VASP, 6 runs (100 atoms): 645 to 2,180 s each on 16 vCPUs (AMD EPYC, Intel Xeon).", "HSE06 levels in VASP, 4 runs (100 atoms): 149 to 253 s each on 16 vCPUs (AMD EPYC).", "r²SCAN optical spectrum in VASP, 4 runs (100 atoms): 424 to 625 s each on 16 vCPUs (AMD EPYC, Intel Xeon).", "r²SCAN response to a field in VASP, 3 runs (100 atoms): 1,269 to 2,704 s each on 16 vCPUs (AMD EPYC, Intel Xeon).", "r²SCAN+rVV10 force constants in VASP, 3 runs (100 atoms): 632 to 756 s each on 16 vCPUs (AMD EPYC)."]}